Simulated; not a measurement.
{"formula": "BaHf(BO3)2", "space_group": "R-3", "property": "elastic stiffness", "method": {"name": "r²SCAN, from the stresses under strains of about 1% with the atoms relaxed, at 0 K", "program": "dft", "known_error": "In our tests of r²SCAN on semiconductors and insulators without moments, the bulk modulus was typically 6% from the measured one (167 crystals), and the shear modulus 4%, mostly too high (57)."}, "notes": ["The constants are the independent ones, in Voigt's notation, with x along a and y in the plane of a and b.", "The first three moduli are a polycrystal's, as Hill's means of Reuss's and Voigt's bounds, and they give the sound speeds and the Debye temperature. The hydrostatic bulk modulus is a single crystal's, in the limit of zero pressure. The minimum conductivity is Cahill's estimate of what vibrations alone would carry in the same solid fully disordered, at high temperature, and isn't the crystal's.", "An elastically stable crystal can still have unstable vibrations.", "The values leave out spin–orbit coupling.", "The remaining notes are on the crystal's structure and ground state.", "The gap in r²SCAN is typically 20 to 30% too narrow, by our tests."], "caution": "Some of these results are doubtful; see the notes after them.", "values": {"bulk_modulus_GPa": 99.7, "shear_modulus_GPa": 42.9, "young_modulus_GPa": 113, "poisson_ratio": 0.31, "elastically_stable": true, "elastic_constants_GPa": {"C11": 254, "C12": 74.7, "C13": 69.5, "C33": 88.8, "C44": 24.8, "C14": 11.9, "C15": -12.7}, "density_g_per_cm3": 5.53, "hydrostatic_bulk_modulus_GPa": 85.5, "bulk_modulus_bounds_GPa": [85.5, 114], "shear_modulus_bounds_GPa": [32.4, 53.4], "universal_anisotropy_index": 3.6, "bulk_over_shear_modulus": 2.32, "young_moduli_along_x_y_z_GPa": [182, 182, 59.4], "linear_compressibilities_along_x_y_z_per_TPa": [0.99, 0.99, 9.71], "longitudinal_sound_speed_km_per_s": 5.33, "transverse_sound_speed_km_per_s": 2.79, "mean_sound_speed_km_per_s": 3.12, "debye_temperature_K": 394, "minimum_lattice_thermal_conductivity_W_per_m_K": 1.1}, "structure": {"cell": {"a": 5.163, "c": 16.93}, "sites": [["Ba", "3a", 0, 0, 0], ["Hf", "3b", 0, 0, 0.5], ["B", "6c", 0, 0, 0.2377], ["O", "18f", 0.0333, 0.4618, 0.9061]], "relaxed_in": "r²SCAN", "starting_structure": "a calculated one from the Alexandria database"}, "ground_state": {"method": "r²SCAN", "program": "dft", "energy_above_hull_meV_per_atom": 0, "magnetic_order": "none"}, "notes_on_the_results": {"notes": ["The crystal is so anisotropic that its polycrystal's shear modulus, and what follows from that, is only a rough guide."]}, "run_times": {"this_property": ["r²SCAN relaxation in a fixed cell for the elastic constants, 5 runs (10 atoms, 196 k-points): from 12 s (4 steps) to 21 s (5 steps) on 16 vCPUs, summing to 86 s."]}}